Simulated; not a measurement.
{"formula": "ZnSe", "space_group": "F-43m", "property": "point defect", "of": {"defect": "Al on Zn's site"}, "method": {"name": "HSE06 supercell at one k-point, with the atoms relaxed from where r²SCAN left them after a search in PBEsol, and corrected for its size, with r²SCAN's changes of energy in a larger supercell of 128 atoms", "program": "VASP 6.6.1, with our DFT code for the band gap and the permittivities, and pydefect 0.10.1 for the correction", "known_error": "Twenty donors' levels were 0.13 eV from measured ones on average, but the eight deeper than 0.1 eV were 0.3 off and the worst 1.2; those tests had no larger supercell and no relaxation in the hybrid."}, "notes": ["Charges from +1 to −1 were calculated, in a supercell of 54 atoms whose images lie 12.0 Å apart. There, at one mean-value k-point, away from Γ, VASP relaxed ten defect structures with PBEsol, and then, with r²SCAN, the best at each charge that the defect held. A relaxation stops, often at its first step in the second functional, once it is predicted to gain under 4 meV more in the first or 8 meV in the second, and that gain is counted. One that runs out of steps may have up to 50 meV left. The size correction (after Kumagai and Oba) uses a static permittivity of 9.5.", "Only the nearest neighbours are listed, so longer bonds may be left out.", "The remaining notes are on the crystal's structure and ground state.", "The gap in r²SCAN is typically 20 to 30% too narrow, by our tests."], "caution": "Some of these results are doubtful; see the notes after them.", "values": {"host_band_gap_eV": 2.42, "stable_charges": [1, 0], "transition_levels": [{"charges": "+1/0", "above_valence_band_eV": 2.4, "below_conduction_band_eV": 0.02, "kind": "shallow donor"}]}, "measured": ["Measured on ZnSe (F-43m): defect level below the conduction band 26.3 meV (for Al, donor, Zn site).", "Measured on ZnSe (F-43m): defect level below the conduction band 0.0263 eV (for Al, shallow donor).", "Measured on ZnSe (F-43m): defect level below the conduction band 26.3 meV (for Al, shallow donor)."], "structure": {"cell": {"a": 5.666}, "sites": [["Zn", "4a", 0, 0, 0], ["Se", "4c", 0.25, 0.25, 0.25]], "relaxed_in": "r²SCAN", "starting_structure": "a measured one from the Crystallography Open Database"}, "ground_state": {"method": "r²SCAN", "program": "our DFT code", "energy_above_hull_meV_per_atom": 0, "magnetic_order": "none"}, "notes_on_the_results": {"notes": ["VASP then relaxed the perfect cell and three of the defect's structures in HSE06, on the same lattice. The perfect cell's atoms hardly moved. The valence-band top is the perfect cell's highest level, moved by r²SCAN's step from its k-point to the true top, and the gap of 2.4 eV is HSE06's by our DFT code.", "With r²SCAN, VASP also relaxed the states that are stable or nearly so in a larger supercell, of 128 atoms whose images lie 16.0 Å apart, and corrected them likewise. That changed their energies by −0.01 eV at +1. HSE06 wasn't run in that cell, and its energies at those charges are given the same changes.", "As the Fermi level rises through the gap, the defect's charge goes from +1 to 0. (+1/0) is shallow: no deeper state of its electron was found, and a hydrogen-like model with a calculated band mass of 0.14 free-electron masses binds it by roughly 0.021 eV. No negative state was found to be stable in the gap.", "Counting from the valence-band top, the study from r²SCAN's energies, in the same gap, has (+1/0) shallow, about 0.021 eV from the conduction-band bottom by a hydrogen-like model.", "At a charge of +1, it has 4 Se at 2.41 Å, where Zn had 4 Se at 2.45 Å.", "The defect's own relaxation in HSE06 gained 0.00 eV at +1, 0.01 eV at 0 and 0.01 eV at −1.", "A shallow level's depth isn't the hybrid's own, since the model takes its mass and permittivity from the study in r²SCAN. HSE06 often makes so wide a gap too narrow, by a few tenths of an eV or, in the widest, by over 2 eV, so levels may lie further from one edge or both than is given, and one just inside the true gap may be missed."]}, "run_times": {"this_property": ["Our DFT code, r²SCAN single point (2 atoms, 6×6×6 k-mesh): 4 s on 4 vCPUs (Intel Xeon).", "Our DFT code, HSE06 single point (2 atoms, 6×6×6 k-mesh): 4 s on 16 vCPUs (Intel Xeon).", "Our DFT code, r²SCAN single point with band energies (2 atoms, 7×7×7 k-mesh, bands at 4 k-points): 4 s on 4 vCPUs (Intel Xeon).", "Our DFT code, r²SCAN DFPT Γ-point phonons, permittivity and Born charges with their ground state (2 atoms, 7×7×7 k-mesh, 10×10×10 k-mesh for the density and further k-points of its own for the field's response): 21 s on 4 vCPUs (Intel Xeon).", "pydefect, finite-size charge corrections, 13 runs: 2 to 3 s each on 4 vCPUs (AMD EPYC), summing to 31 s.", "Its runs, timed or not, include those on the perfect crystal, and the semilocal search for the defect's structures."]}}